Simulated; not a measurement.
{"formula": "CsCuC2", "space_group": "P4_2/mmc", "property": "dielectric response", "method": {"name": "r²SCAN perturbation theory, at 0 K", "program": "dft", "known_error": "In our tests against measurements, in r²SCAN, electronic permittivities under 5, in transition metals' compounds, were typically 10% off (4 crystals), and static ones under 20 were 4% off (85, mostly measured at room temperature)."}, "notes": ["Our six compounds of Cu had electronic permittivities 15 to 38% too high.", "The indices and the reflectance, at normal incidence, hold well below the gap and above the vibrations, and the polarisability is by Clausius and Mossotti's relation. A single permittivity is a mean over directions, and the single index and the reflectance follow from the mean electronic permittivity. The principal indices are listed lowest first, and the birefringence is their spread.", "Tensors have x along a and y in the plane of a and b, and a Born tensor is that of the atom at its site's listed position, with a row for each direction of the field.", "The listed frequencies are harmonic, at Γ and transverse, with each degenerate set given once. Stability away from Γ wasn't calculated.", "The remaining notes are on the crystal's structure and ground state.", "In an intermetallic compound, boride, carbide or silicide of a transition metal, the gap in r²SCAN can be too wide as well as too narrow."], "structure": {"cell": {"a": 4.906, "c": 9.311}, "sites": [["Cs", "2e", 0, 0, 0.25], ["Cu", "2b", 0.5, 0.5, 0], ["C", "4k", 0.1271, 0.5, 0.5]], "relaxed_in": "r²SCAN", "starting_structure": "a calculated one from the Materials Cloud three-dimensional crystals database, as copied in the data set Massive Atomic Diversity"}, "values": {"static_permittivity": 6.76, "electronic_permittivity": 3.52, "ionic_permittivity": 3.24, "refractive_index": 1.88, "principal_refractive_indices": [1.647, 1.982, 1.982], "birefringence": 0.335, "reflectance_below_the_gap": 0.093, "electronic_polarisability_Å3_per_formula_unit": 12.2, "static_permittivity_tensor": [[7.78, 0, 0], [0, 7.78, 0], [0, 0, 4.74]], "electronic_permittivity_tensor": [[3.93, 0, 0], [0, 3.93, 0], [0, 0, 2.71]], "born_charges_e": [{"site": "Cs", "mean": 1.23, "tensor": [[1.16, 0, 0], [0, 1.16, 0], [0, 0, 1.38]]}, {"site": "Cu", "mean": -0.06, "tensor": [[0.08, 0, 0], [0, -0.36, 0], [0, 0, 0.12]]}, {"site": "C", "mean": -0.59, "tensor": [[-0.28, 0, 0], [0, -0.73, 0], [0, 0, -0.75]]}], "infrared_active_frequencies_cm-1": [29, 81, 83, 296, 302, 662], "permittivity_that_each_adds": [1.76, 0.68, 0.54, 0.14, 0.13, 0.0], "other_optical_frequencies_cm-1": [45, 74, 79, 314, 347, 349, 350, 1982, 1982], "highest_polar_longitudinal_frequency_cm-1": 663}, "measured": ["Measured: highest zone-centre phonon 1945 cm⁻¹ (powder, Raman)."], "ground_state": {"method": "r²SCAN", "program": "dft", "energy_above_hull_meV_per_atom": 265, "magnetic_order": "none"}, "notes_on_the_results": {"notes": ["Of the 3.24 that the ions add to the mean permittivity, 1.76 comes from the vibration at 29 cm⁻¹ (kinetic energy 63% Cu, 24% C and 13% Cs), 0.68 from that at 81 cm⁻¹ (62% Cu, 26% Cs and 12% C) and 0.54 from that at 83 cm⁻¹ (51% Cu and 39% Cs). The polar vibrations' mean frequency, weighted by what each adds and taken over inverse squares, is 38 cm⁻¹.", "The lowest optical vibration's kinetic energy is 63% Cu, 24% C and 13% Cs, and the highest one's 100% C.", "The structure's symmetry forbids piezoelectricity."]}, "run_times": {"this_property": ["r²SCAN DFPT Γ-point phonons, permittivity and Born charges with their ground state (8 atoms, 64 k-points, 216-point k-mesh for the density and further k-points of its own for the field's response): 48 s on 16 vCPUs (Intel Xeon).", "r²SCAN DFPT Γ-point phonons with their ground state (8 atoms, 294 k-points): 46 s on 16 vCPUs (Intel Xeon).", "Together these used 25 vCPU-minutes."]}}